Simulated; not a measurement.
{"step": "CH3NCH* → CH2NCH* + H*", "face": "IrSi(011)", "about": "Part of a network of reactions for the thermal atomic layer deposition of IrSi on itself. The slab was cut from the crystal at rev-vdW-DF2's lattice (a = 5.556, b = 3.295, c = 6.265 Å), and is 7.4 Å thick, with its lowest 50% of atoms held and Si outermost. In rev-vdW-DF2 it had the lowest surface energy, by only 1 to 3%, of 38 endings of 9 low-index faces that aren't polar, each in its smallest cell, at chemical potentials midway between those of the film's equilibria with its two neighbouring solids. In rev-vdW-DF2's tests of this slab with Cl, CO and an adatom, a finer k-mesh than the energies' moved an energy of adsorption by up to 0.03 eV (1.6%), and more held layers by 0.07 eV (4.1%), where the percentages are of those energies' mean size.", "method": "Plane-wave PAW DFT in our DFT code. rev-vdW-DF2 made the structures and vibrations, from starts that learned potentials proposed, and r²SCAN+rVV10, optB88-vdW and RPBE are single points on those structures. optB88-vdW is close kin to rev-vdW-DF2, so their agreement shows little, and RPBE has no dispersion, so it binds large fragments too weakly. A star marks what is adsorbed. Each fragment is alone in its cell on a clean face, where a film that grows is crowded and rough. Energies are electronic, with no zero-point energy unless they say so. The slab is Ir48Si48, with its lowest 48 atoms held, in a cell of 1.57 nm² by 25 Å, with a dipole correction. Its k-mesh is 2×2 shifted for structures and 2×2 shifted for energies, which are extrapolated from a Gaussian smearing of 0.2 eV. Each energy had a search for lower electronic states. rev-vdW-DF2's also tested for a magnet, and the other methods have spin only where it found one. Wavenumbers are with the slab held still, so by the reduced mass the stretch of a bond to one of its atoms is too low, by up to about half where that atom is much the lighter. Reactants and products are each at their lowest found, and apart, from runs that aren't among those timed here. Atoms count as bonded within 1.22 times the sum of their covalent radii plus 0.1 Å, and hollows of different stacking aren't told apart.", "search": "The learned potential PET-MAD began 18 scans and 40 guesses with the bonds half made, and refined the lowest, which it also tried at 24 other places. Another learned potential climbed from 32 copies of the lowest tops. DFT tried 3 of the lowest paths, and a lower one may exist. Moves between sites and conformers are taken to be faster than the step. One calculator jumped between all these structures, which is the likely cause of any warning on its trajectory's energy.", "known_errors": ["Against 15 barriers of small molecules on Ru, Rh, Ir and NiAl, derived from measurements (three are those of functionals that match molecular beams, one of them RPBE), the mean absolute error was 0.41 eV (46% of the mean size) in rev-vdW-DF2, 0.50 (55%) in r²SCAN+rVV10, 0.35 (39%) in optB88-vdW and 0.16 (18%) in RPBE. On average rev-vdW-DF2 put the 7 from the gas 0.56 eV (77%) too low, the 5 splittings on the surface 0.29 eV (31%) too low and the 3 recombinations 0.28 eV (22%) too high. In rev-vdW-DF2, 29 differences between them of over 0.2 eV (0.87 on average) were 58% off, and 86% had the right sign. So rev-vdW-DF2 missed our pass mark (0.2 eV and 25%, with differences under 50% off and 85% right in sign). RPBE met it. Trends between faces are barely tested. No measured case had a halogen, a precursor or a large ligand, or was on Mo or a silicide.", "A random 162 steps were searched again on PET-MAD alone, about three times as hard and from another seed. In rev-vdW-DF2 its top was over 0.1 eV lower (about 14% of a typical barrier) in 24, and that much higher in 11. Only 10 of the lower ones were converged saddles that lead to the products, and those were at most 0.5 eV lower.", "As a test of the program alone, VASP made r²SCAN+rVV10 single points on the same structures for 1099 steps of smaller fragments without spin. Its barriers differed from our DFT code's by a mean 0.004 eV (0.6% of their mean size), and by at most 0.03."], "outcome": "The top is a saddle that was converged on DFT's forces, with a negative curvature along its mode. DFT relaxations from its two sides gave the structures before and after it. Those could stop at 0.05 eV/Å, so either may be a shelf and no true minimum.", "top_above_the_reactants_eV": {"rev-vdW-DF2": 1.3, "r²SCAN+rVV10": 1.48, "optB88-vdW": 1.31, "RPBE": 1.55, "range": "0.25 eV, 18% of their mean size (0.18 eV without RPBE)"}, "reaction_energy_eV": {"rev-vdW-DF2": 0.73, "r²SCAN+rVV10": 0.65, "optB88-vdW": 0.77, "RPBE": 0.81, "range": "0.16 eV, 22% of their mean size (0.12 eV without RPBE)", "signs": "agree"}, "rates": {"about": "By transition-state theory, at kT/h over the highest in free energy of the top and the two sides, with no tunnelling, diffusion or count of equivalent paths. Where two fragments meet, a constant is per site, and is to be multiplied by both coverages. The adsorbate's atoms vibrate harmonically on a rigid slab, with imaginary modes and those under 50 cm⁻¹ raised to that, which understates the entropy of what is loosely bound.", "°C": [200, 300, 400], "forward": {"rev-vdW-DF2_zero_point_change_to_the_top_eV": -0.19, "rev-vdW-DF2_prefactor_over_the_top_at_300_°C_per_s": "9.4e+11", "log10_rate_constant_per_s": {"rev-vdW-DF2": [0.1, 2.2, 3.7], "r²SCAN+rVV10": [-1.8, 0.6, 2.3], "optB88-vdW": [0.1, 2.2, 3.7], "RPBE": [-2.5, 0.0, 1.8], "range": [2.6, 2.2, 1.9], "range_without_RPBE": [1.9, 1.6, 1.4]}}, "backward": {"rev-vdW-DF2_zero_point_change_to_the_top_eV": -0.05, "rev-vdW-DF2_prefactor_over_the_top_at_300_°C_per_s": "1.5e+12", "log10_rate_constant_per_s": {"rev-vdW-DF2": [6.6, 7.6, 8.3], "r²SCAN+rVV10": [3.8, 5.3, 6.3], "optB88-vdW": [7.0, 7.9, 8.6], "RPBE": [4.8, 6.1, 7.0], "range": [3.2, 2.6, 2.3], "range_without_RPBE": [3.2, 2.6, 2.3]}}}, "in_rev-vdW-DF2": {"apart": {"CH3NCH*": "C to 1 Ir and 1 Si; N to 1 Si", "CH2NCH*": "C to 1 Ir; C to 1 Si", "H*": "H to 1 Ir"}, "along_the_path": {"before": {"eV_against_the_top_on_the_structures_mesh": -1.29, "parting_C4–H6_Å": 1.1, "bonded": "C to 1 Ir and 1 Si; N to 1 Si"}, "top": {"eV_against_the_top_on_the_structures_mesh": 0.0, "parting_C4–H6_Å": 1.66, "bonded": "C to 2 Ir; N to 1 Si; H to 1 Ir"}, "after": {"eV_against_the_top_on_the_structures_mesh": -0.32, "parting_C4–H6_Å": 3.54, "bonded": "C to 2 Ir; N to 1 Si; H to 1 Ir"}}, "at_the_top": {"bonds_to_the_slab_Å": {"C1–Ir(s)": [2.07, 2.15], "N3–Si(s)": [1.87], "H6–Ir(s)": [1.72]}, "own_bonds_Å": {"C1–H2": 1.1, "C1–N3": 1.45, "N3–C4": 1.33, "C4–H5": 1.09, "C4–H7": 1.09}, "bader_charge_e": -0.69, "bader_charges_e": {"C1": 0.05, "H2": 0.05, "N3": -1.37, "C4": 0.5, "H5": 0.07, "H6": -0.06, "H7": 0.07}, "work_function_eV": {"clean": 4.95, "with_it": 4.55}, "d_band_centre_of_the_bonded_atoms_when_clean_eV": -2.1, "largest_move_of_a_slab_atom_Å": 0.33, "wavenumbers_cm-1": "590i 197 248 339 436 446 481 571 637 740 821 849 908 1139 1201 1246 1398 1483 2971 3006 3118", "structure_Å": "C1 0.00 0.00 0.97; H2 0.48 0.60 1.76; N3 -1.17 -0.71 1.46; C4 -1.04 -1.87 2.11; H5 -0.11 -2.06 2.65; H6 -0.61 -2.99 0.95; H7 -1.95 -2.38 2.43; Ir(s) -0.50 0.90 -0.82; Ir(s) 1.49 -0.91 -0.28; Si(s) -2.43 -0.32 0.13; Ir(s) -0.12 -3.52 -0.61"}}, "run_times": ["a search for a fragment's poses with the learned potential PET-MAD (103 atoms): 516 s on 16 vCPUs (AMD EPYC).", "a search for a step's saddles with the learned potential PET-MAD (103 atoms): 830 s on 16 vCPUs (AMD EPYC).", "rev-vdW-DF2 search for a saddle and its ends in our DFT code, with the learned potential PET-MAD choosing the steps (103 atoms): 1,186 s on 16 vCPUs (AMD EPYC).", "rev-vdW-DF2 relaxation of a slab in our DFT code (96 atoms): 55 s on 16 vCPUs (AMD EPYC).", "rev-vdW-DF2 single point on a slab in our DFT code, with a search for lower electronic states, 3 runs (96 to 103 atoms): 29 to 366 s each on 16 vCPUs (AMD EPYC, Intel Xeon).", "r²SCAN+rVV10 single point on a slab in our DFT code, with a search for lower electronic states, 2 runs (96 to 103 atoms): 116 to 277 s each on 16 vCPUs (AMD EPYC, Intel Xeon).", "optB88-vdW single point on a slab in our DFT code, with a search for lower electronic states, 2 runs (96 to 103 atoms): 31 to 171 s each on 16 vCPUs (AMD EPYC, Intel Xeon).", "RPBE single point on a slab in our DFT code, with a search for lower electronic states, 2 runs (96 to 103 atoms): 21 to 52 s each on 16 vCPUs (AMD EPYC, Intel Xeon).", "searches for saddles and their ends with a learned potential, and not DFT (103 atoms): 20 s on one shared H100.", "rev-vdW-DF2 force constants of an adsorbate by finite differences in our DFT code, 2 runs (103 atoms): 455 to 658 s each on 16 vCPUs (AMD EPYC, Intel Xeon)."]}